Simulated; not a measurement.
{"defect": "N in place of O", "place": "1.2 Å into the amorphous In₃GaZn₂O₈ from interface 1, amorphous In₃GaZn₂O₈ under amorphous Al₂O₃", "stack": "amorphous Al₂O₃ on amorphous In₃GaZn₂O₈", "series": ["N on the O site in a stack of amorphous Al₂O₃ on amorphous In₃GaZn₂O₈, by its depth at interface 1, amorphous In₃GaZn₂O₈ under amorphous Al₂O₃"], "model": "The clean cell has 270 atoms and is 11.0 × 11.0 Å in the plane. It repeats 15 Å of amorphous In₃GaZn₂O₈ and 12 Å of amorphous Al₂O₃, with no vacuum. The periodic stack has 15 Å of amorphous In₃GaZn₂O₈ and 12 Å of amorphous Al₂O₃, with two abrupt interfaces and no hydrogen. Both glasses were melted and quenched together, with walls to keep their cations from mixing, on the learned potential NEP89, and then annealed on the learned potential PET-MAD, while a restraint kept the layers from polarising along the normal. This one was chosen from 8 that r²SCAN relaxed, by their energies, gaps, built-in fields and odd coordinations. It was quenched as InGaZnO₄, and In then replaced half of the Ga, evenly in depth and on the sites with more neighbours. r²SCAN aged it by keeping whichever of 882 local disturbances lowered it, and relaxed its atoms and its period at a fixed area. The glass rearranged on that replacement, with atoms moving by up to 2.1 Å, so a site may have other neighbours than in the InGaZnO₄ stack. It is one model of many possible local structures.", "method": "Plane-wave PAW DFT in our DFT code, with waves that fade out about a cutoff of 510 eV and end at 561, the one k-point (¼, ¼, ¼) and 0.01 eV of Gaussian smearing. The meta-GGA r²SCAN and the screened hybrid HSE06 each relaxed all the atoms, at a fixed lattice. The learned potential PET-MAD, which knows no charge, relaxed 50 starts near this site and proposed 18 forms. Rough neutral single points, and then the relaxed states' orbitals, suggested which charges could be stable with the Fermi level between about -0.1 and 3.9 eV on HSE06's scale below. No charge past ±4 was tried, nor past ±2 in a cell that differs from the clean one only by an O atom or an added H. This case is an exception, as its search went on to +5. r²SCAN relaxed the likeliest forms, and some that were built by rule, with the charge +3, +2, +1, 0 or −1. In each charge that it held, it also relaxed any new form among the lowest two that another learned potential found from those forms and 32 or more distortions. That search had two rounds, whose starts and forms are counted together, repeats included. The second had more and other distortions, and handed up to twice as many forms to r²SCAN. In the end, in the model of the images, one Gaussian and its dipole were replaced, unless that gave a lower energy, by three Gaussian charges of either sign, at the defect's centre and 4 Å above and below it, which add up to its own and are fitted to the far atoms' potential. The forms were then ranked again. HSE06 relaxed the lowest of them and further starts, with the charge +5, +4, +3, +2, +1, 0 or −1. Each charge's lowest state was then solved again, in every functional, with a free spin and a search for lower electronic states. A charge counts only if it stays at the defect. Its periodic images are removed by this study's own solution of Komsa and Pasquarello's model, with a Gaussian charge and a fitted dipole between layers of calculated permittivity, lined up at the far atoms. As a check, HSE06 relaxed each state again in a cell of twice the area, without that search. A layer's band edges are calculated apart, in the same functional on a k-mesh, and lined up by the potential at its inner atoms. They are the bulk material's, and lack a thin layer's confinement, though a monolayer's are those of the lone sheet. A crystal's have r²SCAN's shift from spin–orbit coupling, which nothing else has, and a glass's lie in the tails of its bands. No energy has vibrations or temperature.", "known_errors": "Against 10 measured levels of dangling bonds at Si and SiC under SiO₂, HSE06 was 0.58 eV off on average (28% of the gap). That failed our check, as it did no better between like cases than predicting no change. On Si its +1/0 levels were on average 0.31 eV too low (28%), and its 0/−1 levels 0.13 eV too high (12%). On SiC those of a C adatom over a second-layer C, which may not be the measured centre, were 2.01 eV too high (62%). Against 46 measured levels of main-group defects in bulk crystals, placed in the middle of such stacks' channels, HSE06 gave a value for 43, and was 0.13 eV off on average (7% of the gap). That missed our marks, but beat predicting no change between like cases. Against 24 measured levels of transition metals placed likewise, HSE06 was 0.18 eV off on average (13% of the gap). That passed our check. Against 9 measured levels in insulators, which are less surely assigned, HSE06 gave a value for 7, and was 0.54 eV off on average (8% of the insulator's calculated gap), mostly too low. That missed our marks, but beat predicting no change between like cases. Against 36 measured valence offsets at insulators, HSE06 was 0.73 eV off on average (36% of their size), mostly too low. That missed our marks, but beat predicting no change between like cases. HSE06's isotropic hyperfine couplings were a median of 22% from 9 measured ones. That missed our marks, but beat predicting no change between like cases. A 4×4 k-mesh moved r²SCAN's formation energies of seven defects by up to 0.03 eV (about 1%) in a stack on Si that is 12 Å wide, and a Si vacancy's by 0.18 eV (about 5%) in one of 11 Å. The search for forms had one round unless the method says two, and it can miss a lower one, above all in a glass. After one round, a harder search put some charge over 0.1 eV lower in r²SCAN in 18 of 70 random defects, by 0.55 eV on average (19% of those formation energies) and up to 1.3. After two, a third round did so in 8 of 50 others, by 0.47 eV on average (23% of those formation energies) and up to 1.0. A state with fewer than two unpaired electrons had our DFT code's light search for lower electronic states, and its standard one lowered none of 180 such states. In 139 defects, VASP's r²SCAN levels on the same structures differed by 0.02 eV on average (0.8% of the first layer's HSE06 gap).", "notes": ["In HSE06 these atoms have left their sites in the clean stack, by up to 2.0 Å: in charge +5 and +4, N271, Zn59 and O266; in charge +3, +2 and +1, N271. The energies and levels of such a charge include that rearrangement.", "In HSE06's charge +5 the stack has rebonded well beyond the defect, and an atom over 5 Å away has moved by over 1 Å. Its energy and levels include that rearrangement.", "A cell of twice the area moves HSE06's energy of charge +3 by -0.51 eV, so the values aren't converged to better than that.", "In a cell of twice the area, charge +1 relaxed to other bonds, which is part of its change there.", "In HSE06's charge +5 and +4 the atoms that have moved or rebonded reach nearly or right across the cell, so that form may need its own periodic images. ", "A level within about 1 eV of an edge of amorphous In₃GaZn₂O₈ may be that of a carrier which the glass traps by itself, beside the defect.", "In HSE06 the valence band of amorphous Al₂O₃ reaches into the gap of amorphous In₃GaZn₂O₈, to 0.17 eV, so a level or a Fermi level under that lies in that band."], "conventions": "Edges, levels and orbitals count from each functional's own valence edge of amorphous In₃GaZn₂O₈, where that layer comes nearest to the defect. A formation energy has the Fermi level there, and exchanges atoms with N₂ molecules and O₂ molecules. Atoms keep their numbers in the clean stack. The near atoms' places count from the defect's centre, with z across the layers. Each is at its periodic image nearest that, so a bond may cross the cell's edge. An IAO charge is an atom's charge in our DFT code's intrinsic atomic orbitals. A distortion includes any shift of whole layers against each other, which so small a cell can exaggerate.", "the_site_in_the_clean_stack_in_HSE06": {"atoms": [{"atom": "O84", "bonds_angstrom": ["Ga 1.859", "Zn 1.980", "In 2.121"], "bond_angles_degrees": [102.8, 107.4, 130.3], "iao_charge": -0.94}]}, "band_edges_eV": {"HSE06": {"amorphous In₃GaZn₂O₈": {"valence": 0.0, "conduction": 2.26}, "amorphous Al₂O₃": {"valence": 0.17, "conduction": 5.6}}, "HISS": {"amorphous In₃GaZn₂O₈": {"valence": 0.0, "conduction": 3.19}, "amorphous Al₂O₃": {"valence": 0.08, "conduction": 6.58}}, "TASK": {"amorphous In₃GaZn₂O₈": {"valence": 0.0, "conduction": 2.07}, "amorphous Al₂O₃": {"valence": 0.05, "conduction": 6.17}}, "r²SCAN": {"amorphous In₃GaZn₂O₈": {"valence": 0.0, "conduction": 1.18}, "amorphous Al₂O₃": {"valence": 0.15, "conduction": 4.53}}}, "lowest held charges as the Fermi level rises through the gap of amorphous In₃GaZn₂O₈": {"HSE06": ["+5", "+4", "+2", "+1", "0", "−1"], "HISS": ["+5", "+4", "+2", "0", "−1"], "TASK": ["+2", "0", "−1"], "r²SCAN": ["+2", "0"]}, "charge_transition_levels": [{"charges": "+5/+4", "eV": {"HSE06": 0.62, "HISS": 0.98, "TASK": -0.21}, "against amorphous In₃GaZn₂O₈": {"in the gap": ["HSE06", "HISS"], "under the valence edge": ["TASK"]}, "in_HSE06": {"both_charges_can_be_the_lowest": true, "mass_weighted_distortion_angstrom_root_u": 5.6, "note": "The two charges differ in their bonds, so the distortion and any relaxation energy include that rebonding, which may have a barrier.", "from the edges of amorphous In₃GaZn₂O₈, eV": {"over_valence": 0.62, "under_conduction": 1.65}, "from the edges of amorphous Al₂O₃, eV": {"over_valence": 0.45, "under_conduction": 4.99}, "at the fixed atoms of charge +5": {"vertical_level_eV": 2.16, "relaxation_energy_eV": 1.55}}}, {"charges": "+4/+3", "eV": {"HSE06": 1.21, "HISS": 1.67, "TASK": -0.08}, "against amorphous In₃GaZn₂O₈": {"in the gap": ["HSE06", "HISS"], "under the valence edge": ["TASK"]}, "in_HSE06": {"both_charges_can_be_the_lowest": false, "mass_weighted_distortion_angstrom_root_u": 22.7, "note": "The two charges differ in their bonds, so the distortion and any relaxation energy include that rebonding, which may have a barrier.", "from the edges of amorphous In₃GaZn₂O₈, eV": {"over_valence": 1.21, "under_conduction": 1.06}, "from the edges of amorphous Al₂O₃, eV": {"over_valence": 1.04, "under_conduction": 4.4}}}, {"charges": "+4/+2", "eV": {"HSE06": 0.9, "HISS": 1.34, "TASK": -0.08}, "against amorphous In₃GaZn₂O₈": {"in the gap": ["HSE06", "HISS"], "under the valence edge": ["TASK"]}, "in_HSE06": {"both_charges_can_be_the_lowest": true, "mass_weighted_distortion_angstrom_root_u": 23.6, "note": "The two charges differ in their bonds, so the distortion and any relaxation energy include that rebonding, which may have a barrier.", "from the edges of amorphous In₃GaZn₂O₈, eV": {"over_valence": 0.9, "under_conduction": 1.36}, "from the edges of amorphous Al₂O₃, eV": {"over_valence": 0.74, "under_conduction": 4.7}}}, {"charges": "+3/+2", "eV": {"HSE06": 0.6, "HISS": 1.0, "TASK": -0.08}, "against amorphous In₃GaZn₂O₈": {"in the gap": ["HSE06", "HISS"], "under the valence edge": ["TASK"]}, "in_HSE06": {"both_charges_can_be_the_lowest": false, "mass_weighted_distortion_angstrom_root_u": 5.0, "note": "The two charges differ in their bonds, so the distortion and any relaxation energy include that rebonding, which may have a barrier.", "from the edges of amorphous In₃GaZn₂O₈, eV": {"over_valence": 0.6, "under_conduction": 1.67}, "from the edges of amorphous Al₂O₃, eV": {"over_valence": 0.43, "under_conduction": 5.01}, "at the fixed atoms of charge +3": {"vertical_level_eV": 2.13, "relaxation_energy_eV": 1.53}, "eV in a cell of twice the area": 1.04}}, {"charges": "+2/+1", "eV": {"HSE06": 1.88, "HISS": 2.54, "TASK": 0.91, "r²SCAN": 0.92}, "against amorphous In₃GaZn₂O₈": {"in the gap": ["HSE06", "HISS", "TASK", "r²SCAN"]}, "in_HSE06": {"both_charges_can_be_the_lowest": true, "mass_weighted_distortion_angstrom_root_u": 8.3, "note": "The two charges differ in their bonds, so the distortion and any relaxation energy include that rebonding, which may have a barrier.", "from the edges of amorphous In₃GaZn₂O₈, eV": {"over_valence": 1.88, "under_conduction": 0.38}, "from the edges of amorphous Al₂O₃, eV": {"over_valence": 1.71, "under_conduction": 3.72}, "at the fixed atoms of charge +1": {"vertical_level_eV": 0.03, "relaxation_energy_eV": 1.84}, "eV in a cell of twice the area": 1.94}}, {"charges": "+2/0", "eV": {"HSE06": 1.96, "HISS": 2.46, "TASK": 0.7, "r²SCAN": 0.91}, "against amorphous In₃GaZn₂O₈": {"in the gap": ["HSE06", "HISS", "TASK", "r²SCAN"]}}, {"charges": "+1/0", "eV": {"HSE06": 2.05, "HISS": 2.38, "TASK": 0.5, "r²SCAN": 0.9}, "against amorphous In₃GaZn₂O₈": {"in the gap": ["HSE06", "HISS", "TASK", "r²SCAN"]}, "in_HSE06": {"both_charges_can_be_the_lowest": true, "mass_weighted_distortion_angstrom_root_u": 15.9, "note": "The two charges differ in their bonds, so the distortion and any relaxation energy include that rebonding, which may have a barrier.", "from the edges of amorphous In₃GaZn₂O₈, eV": {"over_valence": 2.05, "under_conduction": 0.22}, "from the edges of amorphous Al₂O₃, eV": {"over_valence": 1.88, "under_conduction": 3.56}, "eV in a cell of twice the area": 2.05}}, {"charges": "0/−1", "eV": {"HSE06": 2.06, "HISS": 2.85, "TASK": 0.98, "r²SCAN": 1.24}, "against amorphous In₃GaZn₂O₈": {"in the gap": ["HSE06", "HISS", "TASK"], "over the conduction edge": ["r²SCAN"]}, "in_HSE06": {"both_charges_can_be_the_lowest": true, "mass_weighted_distortion_angstrom_root_u": 7.0, "that without the shift of the whole amorphous In₃GaZn₂O₈ against the rest": 6.2, "note": "The two charges differ in their bonds, so the distortion and any relaxation energy include that rebonding, which may have a barrier.", "from the edges of amorphous In₃GaZn₂O₈, eV": {"over_valence": 2.06, "under_conduction": 0.2}, "from the edges of amorphous Al₂O₃, eV": {"over_valence": 1.9, "under_conduction": 3.54}, "at the fixed atoms of charge −1": {"vertical_level_eV": 0.28, "relaxation_energy_eV": 1.78}, "eV in a cell of twice the area": 2.05}}], "U = E(q+1) + E(q−1) − 2E(q), in eV, by q": {"+4": {"HSE06": 0.59, "HISS": 0.69, "TASK": 0.13}, "+3": {"HSE06": -0.61, "HISS": -0.67, "TASK": -0.01}, "+2": {"HSE06": 1.28, "HISS": 1.54, "TASK": 0.99}, "+1": {"HSE06": 0.17, "HISS": -0.16, "TASK": -0.41, "r²SCAN": -0.02}, "0": {"HSE06": 0.02, "HISS": 0.47, "TASK": 0.48, "r²SCAN": 0.34}}, "charge_states": [{"charge": "+5", "formation_energy_eV": {"HSE06": -1.92, "HISS": -4.09}, "in_HSE06": {"net_spin_moment_mu_B": 0, "atoms": [{"atom": "N271", "bonds_angstrom": {"O138": 1.221, "O266": 1.237, "In14": 2.217}, "bond_angles_degrees": [109.5, 118.3, 126.1], "iao_charge": 0.37}, {"atom": "In3", "bonds_angstrom": {"O268": 1.996, "O103": 2.08, "O132": 2.115, "O74": 2.137, "O266": 2.346}, "iao_charge": 1.16, "iao_charge_in_the_clean_stack": 1.16}, {"atom": "O138", "bonds_angstrom": {"N271": 1.221}, "iao_charge": -0.33, "iao_charge_in_the_clean_stack": -0.99}, {"atom": "In6", "bonds_angstrom": {"O258": 2.037, "O85": 2.061, "O103": 2.113, "O224": 2.162, "O132": 2.483}, "iao_charge": 1.16, "iao_charge_in_the_clean_stack": 1.19}, {"atom": "O266", "bonds_angstrom": {"N271": 1.237, "In3": 2.346}, "bond_angles_degrees": [100.4], "iao_charge": -0.34, "iao_charge_in_the_clean_stack": -0.89}, {"atom": "In14", "bonds_angstrom": {"O264": 2.056, "O115": 2.078, "O260": 2.147, "N271": 2.217, "O225": 2.269}, "iao_charge": 1.27, "iao_charge_in_the_clean_stack": 1.23}, {"atom": "In21", "bonds_angstrom": {"O110": 2.037, "O203": 2.126, "O265": 2.148, "O67": 2.148, "O237": 2.2}, "iao_charge": 1.23, "iao_charge_in_the_clean_stack": 1.2}, {"atom": "O72", "bonds_angstrom": {"Ga1": 1.874, "Ga2": 1.919, "In39": 2.194}, "bond_angles_degrees": [92.1, 110.3, 125.7], "iao_charge": -0.8, "iao_charge_in_the_clean_stack": -0.79}], "new_bonds_angstrom": {"In3–O132": 2.12, "In6–O132": 2.48, "Ga7–O83": 2.09, "Ga7–O117": 1.97, "Ga8–O130": 2.17, "In14–O225": 2.27, "In14–N271": 2.22, "Ga16–O198": 2.14, "In26–O214": 2.31, "In31–O106": 2.37, "In38–O224": 2.26, "In39–O72": 2.19, "Zn43–O104": 2.14, "Zn56–O90": 2.11, "Zn59–O224": 1.92, "O82–Al149": 1.96, "O138–N271": 1.22, "Al172–O221": 2.02, "O266–N271": 1.24}, "broken_bonds_angstrom": {"In3–O138": 2.81, "In6–O266": 3.77, "In14–O138": 2.87, "In21–O72": 3.04, "In24–O132": 3.38, "In26–O198": 3.42, "In31–O206": 2.79, "In36–O224": 3.79, "In38–O266": 3.39, "Zn41–O132": 2.88, "Zn43–O85": 2.89, "Zn44–O138": 2.51, "Zn56–O224": 3.31, "Zn59–O266": 2.61, "O82–Al171": 2.69, "O82–Al176": 2.91}, "largest_move_of_a_host_atom_angstrom": {"within 5 Å": 1.67, "beyond": 1.08}, "localised_orbitals": [{"eV": 1.6, "spin": "both", "filling": 0.0, "share_on_the_near_atoms": 0.95, "largest_shares": {"N271": 0.41, "O138": 0.22, "O266": 0.18}}], "included_correction_for_periodic_images_eV": 1.56, "near_atoms_angstrom": {"N271": [-1.73, 0.2, -0.45], "In14": [-1.27, 1.01, 1.56], "O138": [-1.86, 1.12, -1.24], "O266": [-2.31, -0.87, -0.69], "O225": [0.69, 2.16, 1.55], "O102": [1.27, 1.96, -1.61], "O113": [1.51, -0.38, 2.4], "O62": [-1.24, -1.75, 1.91], "O241": [-0.14, -0.48, -2.89], "Ga7": [1.91, 2.36, 0.13], "Ga2": [1.43, 0.48, -2.68], "O119": [3.03, 0.82, 0.26], "Al182": [0.41, -1.76, 2.62], "O112": [-0.59, -3.18, -0.95], "Al169": [3.04, -0.5, 1.44], "Zn59": [-1.08, -2.3, -2.48], "Al146": [1.19, 1.28, 3.1], "O115": [-0.49, 0.9, 3.49], "O264": [-2.35, 2.73, 1.27], "O260": [-2.92, 0.12, 2.6], "In3": [-4.4, -0.06, -1.39], "In39": [0.95, 3.33, -3.31], "O72": [1.7, 1.51, -4.27], "O224": [-2.24, -1.86, -3.94], "O268": [-4.98, -0.02, 0.52], "O132": [-3.93, 0.19, -3.44], "O74": [-4.73, 2.05, -1.3], "O103": [5.22, -1.28, -2.36], "O110": [-1.38, 1.09, -5.64], "O237": [0.78, -1.16, -5.82], "In6": [-4.33, -2.25, -3.56], "Ga1": [3.34, 1.84, -5.1], "O85": [-4.08, -4.15, -2.79], "In21": [0.23, 0.72, -6.82], "O258": [-4.42, -2.92, -5.48], "O265": [2.22, 0.44, -7.6], "O203": [0.23, 2.55, -7.91], "O67": [-0.1, -0.53, -8.53]}}}, {"charge": "+4", "formation_energy_eV": {"HSE06": -1.31, "HISS": -3.11}, "in_HSE06": {"net_spin_moment_mu_B": 1, "atoms": [{"atom": "N271", "bonds_angstrom": {"O138": 1.305, "O266": 1.332, "In14": 2.148}, "bond_angles_degrees": [110.2, 111.2, 123.8], "iao_charge": 0.14}, {"atom": "In3", "bonds_angstrom": {"O268": 2.025, "O103": 2.11, "O74": 2.14, "O132": 2.184, "O266": 2.207}, "iao_charge": 1.15, "iao_charge_in_the_clean_stack": 1.16}, {"atom": "O138", "bonds_angstrom": {"N271": 1.305, "Zn44": 2.182, "In38": 2.497}, "bond_angles_degrees": [110.8, 118.5, 127.1], "iao_charge": -0.51, "iao_charge_in_the_clean_stack": -0.99}, {"atom": "In6", "bonds_angstrom": {"O258": 2.047, "O85": 2.07, "O103": 2.099, "O224": 2.148}, "bond_angles_degrees": [86.8, 92.8, 96.7, 107.9, 129.4, 133.5], "iao_charge": 1.15, "iao_charge_in_the_clean_stack": 1.19}, {"atom": "O266", "bonds_angstrom": {"N271": 1.332, "Zn59": 2.167, "In3": 2.207}, "bond_angles_degrees": [99.7, 109.0, 120.9], "iao_charge": -0.53, "iao_charge_in_the_clean_stack": -0.89}, {"atom": "In14", "bonds_angstrom": {"O264": 2.061, "O115": 2.102, "O260": 2.142, "N271": 2.148, "O225": 2.412}, "iao_charge": 1.26, "iao_charge_in_the_clean_stack": 1.23}, {"atom": "In21", "bonds_angstrom": {"O110": 2.04, "O203": 2.14, "O265": 2.157, "O67": 2.166, "O237": 2.199}, "iao_charge": 1.22, "iao_charge_in_the_clean_stack": 1.2}, {"atom": "O72", "bonds_angstrom": {"Ga1": 1.871, "Ga2": 1.931, "In39": 2.204}, "bond_angles_degrees": [91.7, 109.9, 123.4], "iao_charge": -0.8, "iao_charge_in_the_clean_stack": -0.79}], "new_bonds_angstrom": {"In3–O132": 2.18, "Ga7–O83": 2.09, "Ga7–O117": 1.97, "Ga8–O130": 2.17, "In14–O225": 2.41, "In14–N271": 2.15, "Ga16–O198": 2.17, "In26–O214": 2.32, "In31–O106": 2.44, "In38–O138": 2.5, "In38–O224": 2.29, "In39–O72": 2.2, "Zn43–O104": 2.12, "Zn56–O90": 2.19, "Zn59–O224": 1.95, "O82–Al149": 1.99, "O138–N271": 1.3, "O266–N271": 1.33}, "broken_bonds_angstrom": {"In3–O138": 2.58, "In6–O266": 3.61, "In14–O138": 2.87, "In21–O72": 2.95, "In24–O132": 3.23, "In26–O198": 3.4, "In31–O206": 2.79, "In36–O224": 3.85, "In38–O266": 3.24, "Zn41–O132": 2.76, "Zn43–O85": 2.82, "Zn56–O224": 3.25, "O82–Al171": 2.54, "O82–Al176": 2.86}, "largest_move_of_a_host_atom_angstrom": {"within 5 Å": 1.49, "beyond": 0.66}, "hirshfeld_spins": {"N271": 0.52, "O138": 0.2, "O266": 0.14}, "hyperfine_couplings_MHz": [{"atom": "In14", "isotope": "In-115", "isotropic": 267.8, "principal_values": [251.6, 255.5, 296.4]}, {"atom": "In3", "isotope": "In-115", "isotropic": 148.7, "principal_values": [139.9, 141.9, 164.1]}, {"atom": "N271", "isotope": "N-14", "isotropic": 57.4, "principal_values": [21.8, 22.2, 128.2]}, {"atom": "O138", "isotope": "O-17", "isotropic": -22.1, "principal_values": [-91.9, 11.2, 14.2]}], "localised_orbitals": [{"eV": -0.32, "spin": "up", "filling": 1.0, "share_on_the_near_atoms": 0.92, "largest_shares": {"N271": 0.37, "O138": 0.21, "O266": 0.18}}, {"eV": 2.74, "spin": "down", "filling": 0.0, "share_on_the_near_atoms": 0.88, "largest_shares": {"N271": 0.42, "O138": 0.14, "O266": 0.11}}], "included_correction_for_periodic_images_eV": 1.01, "near_atoms_angstrom": {"N271": [-1.65, 0.17, -0.54], "In14": [-1.34, 0.89, 1.46], "O138": [-1.98, 1.15, -1.33], "O266": [-2.34, -0.94, -0.83], "O225": [0.69, 2.19, 1.51], "O113": [1.5, -0.38, 2.36], "O102": [1.31, 1.99, -1.64], "O62": [-1.26, -1.78, 1.91], "O241": [-0.12, -0.47, -2.91], "Ga7": [1.93, 2.37, 0.11], "Ga2": [1.45, 0.49, -2.69], "Al182": [0.4, -1.75, 2.61], "O119": [3.05, 0.83, 0.26], "Zn59": [-1.22, -2.11, -2.26], "O112": [-0.56, -3.2, -0.92], "Al169": [3.05, -0.5, 1.43], "Al146": [1.16, 1.28, 3.02], "O115": [-0.52, 0.87, 3.4], "O264": [-2.33, 2.69, 1.26], "O260": [-2.96, 0.08, 2.61], "In38": [-1.87, 0.45, -3.72], "Zn44": [-3.13, 2.81, -0.5], "In3": [-4.28, -0.03, -1.37], "In39": [0.95, 3.35, -3.32], "O224": [-2.26, -1.8, -3.88], "O72": [1.68, 1.52, -4.3], "O268": [-4.99, -0.01, 0.53], "O132": [-3.98, 0.26, -3.51], "O74": [-4.73, 2.06, -1.32], "O110": [-1.37, 1.11, -5.58], "O103": [5.28, -1.25, -2.31], "O237": [0.8, -1.17, -5.79], "In6": [-4.34, -2.24, -3.54], "Ga1": [3.34, 1.84, -5.1], "O85": [-4.06, -4.14, -2.78], "In21": [0.25, 0.73, -6.76], "O258": [-4.4, -2.91, -5.47], "O265": [2.23, 0.44, -7.58], "O203": [0.24, 2.54, -7.89], "O67": [-0.09, -0.52, -8.49]}}}, {"charge": "+3", "formation_energy_eV": {"HSE06": -0.1, "HISS": -1.44}, "in_HSE06": {"net_spin_moment_mu_B": 2, "atoms": [{"atom": "N271", "bonds_angstrom": {"O138": 1.225, "In14": 2.145, "Zn59": 2.205}, "bond_angles_degrees": [106.2, 112.6, 138.7], "iao_charge": -0.24}, {"atom": "O138", "bonds_angstrom": {"N271": 1.225, "Zn44": 2.287}, "bond_angles_degrees": [126.3], "iao_charge": -0.24, "iao_charge_in_the_clean_stack": -0.99}, {"atom": "In3", "bonds_angstrom": {"O268": 1.976, "O266": 2.039, "O103": 2.047, "O74": 2.129}, "bond_angles_degrees": [85.3, 87.8, 111.9, 114.3, 116.2, 142.5], "iao_charge": 1.19, "iao_charge_in_the_clean_stack": 1.16}, {"atom": "In14", "bonds_angstrom": {"O264": 2.047, "O115": 2.084, "O260": 2.129, "N271": 2.145, "O225": 2.267}, "iao_charge": 1.24, "iao_charge_in_the_clean_stack": 1.23}, {"atom": "In21", "bonds_angstrom": {"O110": 2.052, "O203": 2.118, "O265": 2.166, "O67": 2.171, "O237": 2.181}, "iao_charge": 1.23, "iao_charge_in_the_clean_stack": 1.2}, {"atom": "O72", "bonds_angstrom": {"Ga1": 1.871, "Ga2": 1.896, "In39": 2.27}, "bond_angles_degrees": [95.0, 115.4, 115.7], "iao_charge": -0.79, "iao_charge_in_the_clean_stack": -0.79}, {"atom": "In31", "bonds_angstrom": {"O130": 1.97, "O70": 2.014, "O112": 2.166, "O206": 2.178}, "bond_angles_degrees": [87.9, 91.5, 100.3, 104.8, 105.9, 156.4], "iao_charge": 1.26, "iao_charge_in_the_clean_stack": 1.25}, {"atom": "O117", "bonds_angstrom": {"Ga7": 1.888, "Ga8": 1.894, "In25": 2.162}, "bond_angles_degrees": [103.4, 109.6, 111.4], "iao_charge": -0.78, "iao_charge_in_the_clean_stack": -0.82}], "new_bonds_angstrom": {"Ga7–O117": 1.89, "In14–O225": 2.27, "In14–N271": 2.15, "In39–O72": 2.27, "Zn59–N271": 2.21, "O138–N271": 1.23}, "broken_bonds_angstrom": {"In3–O138": 3.23, "In14–O138": 2.75, "In21–O72": 2.92, "In31–O117": 3.15}, "largest_move_of_a_host_atom_angstrom": {"within 5 Å": 1.09, "beyond": 0.36}, "hirshfeld_spins": {"N271": 0.93, "O138": 0.71}, "hyperfine_couplings_MHz": [{"atom": "In14", "isotope": "In-115", "isotropic": 357.2, "principal_values": [332.3, 336.6, 402.7]}, {"atom": "O138", "isotope": "O-17", "isotropic": -34.1, "principal_values": [-71.5, -63.7, 33.0]}, {"atom": "N271", "isotope": "N-14", "isotropic": 21.2, "principal_values": [-7.9, 27.9, 43.6]}, {"atom": "O225", "isotope": "O-17", "isotropic": -4.3, "principal_values": [-7.8, -2.7, -2.5]}], "localised_orbitals": [{"eV": 1.56, "spin": "down", "filling": 0.0, "share_on_the_near_atoms": 0.95, "largest_shares": {"N271": 0.33, "O138": 0.31, "In14": 0.11, "Zn59": 0.06}}, {"eV": 3.08, "spin": "down", "filling": 0.0, "share_on_the_near_atoms": 0.93, "largest_shares": {"N271": 0.5, "O138": 0.29}}], "included_correction_for_periodic_images_eV": 0.62, "near_atoms_angstrom": {"N271": [-1.12, 0.39, -0.44], "O138": [-1.51, 1.33, -1.13], "In14": [-1.32, 1.02, 1.6], "Zn59": [-0.96, -1.48, -1.59], "O225": [0.65, 2.12, 1.54], "O113": [1.53, -0.39, 2.39], "Ga7": [1.76, 2.27, 0.02], "O102": [1.22, 2.0, -1.74], "O62": [-1.24, -1.86, 1.96], "O241": [-0.17, -0.39, -3.02], "Al182": [0.41, -1.74, 2.65], "O112": [-0.52, -3.07, -0.79], "O119": [3.06, 0.96, 0.38], "Ga2": [1.48, 0.52, -2.88], "Al169": [3.08, -0.47, 1.46], "Al146": [1.21, 1.27, 3.07], "O115": [-0.47, 0.84, 3.49], "O266": [-2.74, -0.99, -2.26], "O264": [-2.41, 2.72, 1.28], "O260": [-2.92, 0.04, 2.62], "Zn44": [-3.13, 2.84, -0.56], "O117": [1.68, 4.15, 0.15], "In3": [-4.32, -0.26, -1.21], "O130": [2.31, -3.96, -0.83], "In39": [0.74, 3.48, -3.33], "In25": [0.55, 4.48, 1.96], "In31": [0.69, -4.57, -1.78], "O72": [1.59, 1.66, -4.39], "O268": [-5.07, -0.13, 0.62], "O74": [-4.62, 1.84, -1.29], "O206": [0.85, -3.69, -3.77], "O70": [-0.61, 5.1, -2.55], "O110": [-1.41, 1.19, -5.54], "Ga8": [3.43, 4.85, 0.29], "O237": [0.68, -1.13, -5.87], "O103": [5.46, -1.34, -2.45], "Ga1": [3.3, 1.88, -5.12], "In21": [0.17, 0.78, -6.78], "O265": [2.17, 0.49, -7.55], "O203": [0.2, 2.59, -7.88], "O67": [-0.11, -0.5, -8.52]}}, "change of HSE06's formation energy in a cell of twice the area, eV": -0.51}, {"charge": "+2", "formation_energy_eV": {"HSE06": 0.5, "HISS": -0.44, "r²SCAN": 2.52}, "in_HSE06": {"net_spin_moment_mu_B": 1, "atoms": [{"atom": "N271", "bonds_angstrom": {"O138": 1.326, "Zn59": 1.975, "In14": 2.062}, "bond_angles_degrees": [108.5, 109.8, 140.3], "iao_charge": -0.48}, {"atom": "O138", "bonds_angstrom": {"N271": 1.326, "Zn44": 2.036, "In38": 2.407}, "bond_angles_degrees": [112.9, 117.8, 125.6], "iao_charge": -0.49, "iao_charge_in_the_clean_stack": -0.99}, {"atom": "In3", "bonds_angstrom": {"O268": 1.991, "O266": 2.046, "O103": 2.063, "O74": 2.127}, "bond_angles_degrees": [84.9, 86.2, 109.9, 113.7, 120.9, 142.0], "iao_charge": 1.18, "iao_charge_in_the_clean_stack": 1.16}, {"atom": "In14", "bonds_angstrom": {"O264": 2.052, "N271": 2.062, "O115": 2.11, "O260": 2.17, "O225": 2.354}, "iao_charge": 1.2, "iao_charge_in_the_clean_stack": 1.23}, {"atom": "In21", "bonds_angstrom": {"O110": 2.067, "O203": 2.127, "O237": 2.175, "O265": 2.184, "O67": 2.198}, "iao_charge": 1.22, "iao_charge_in_the_clean_stack": 1.2}, {"atom": "O72", "bonds_angstrom": {"Ga1": 1.87, "Ga2": 1.908, "In39": 2.294}, "bond_angles_degrees": [94.3, 114.5, 114.7], "iao_charge": -0.79, "iao_charge_in_the_clean_stack": -0.79}, {"atom": "In31", "bonds_angstrom": {"O130": 1.977, "O70": 2.018, "O112": 2.131, "O206": 2.172}, "bond_angles_degrees": [88.0, 92.8, 102.1, 103.8, 107.8, 153.7], "iao_charge": 1.26, "iao_charge_in_the_clean_stack": 1.25}, {"atom": "O117", "bonds_angstrom": {"Ga8": 1.884, "Ga7": 1.891, "In25": 2.177}, "bond_angles_degrees": [101.8, 109.3, 110.8], "iao_charge": -0.79, "iao_charge_in_the_clean_stack": -0.82}], "new_bonds_angstrom": {"Ga7–O117": 1.89, "In14–O225": 2.35, "In14–N271": 2.06, "In38–O138": 2.41, "Zn59–N271": 1.98, "O138–N271": 1.33}, "broken_bonds_angstrom": {"In3–O138": 2.89, "In14–O138": 2.78, "In21–O72": 2.81, "In31–O117": 3.15}, "largest_move_of_a_host_atom_angstrom": {"within 5 Å": 1.05, "beyond": 0.37}, "hirshfeld_spins": {"N271": 0.59, "O138": 0.3}, "hyperfine_couplings_MHz": [{"atom": "In14", "isotope": "In-115", "isotropic": -286.9, "principal_values": [-299.3, -289.2, -272.2]}, {"atom": "O138", "isotope": "O-17", "isotropic": -36.4, "principal_values": [-146.5, 16.6, 20.5]}, {"atom": "N271", "isotope": "N-14", "isotropic": 31.6, "principal_values": [-4.2, -1.3, 100.4]}, {"atom": "Zn59", "isotope": "Zn-67", "isotropic": -19.7, "principal_values": [-21.7, -20.1, -17.2]}], "localised_orbitals": [{"eV": -0.33, "spin": "up", "filling": 1.0, "share_on_the_near_atoms": 0.65, "largest_shares": {"N271": 0.34, "O138": 0.23}}, {"eV": -0.14, "spin": "down", "filling": 1.0, "share_on_the_near_atoms": 0.81, "largest_shares": {"N271": 0.29, "O138": 0.22, "Zn59": 0.07, "In14": 0.06}}, {"eV": 3.32, "spin": "down", "filling": 0.0, "share_on_the_near_atoms": 0.92, "largest_shares": {"N271": 0.51, "O138": 0.25}}], "included_correction_for_periodic_images_eV": 0.26, "near_atoms_angstrom": {"N271": [-1.23, 0.3, -0.42], "Zn59": [-0.92, -1.37, -1.42], "In14": [-1.35, 1.0, 1.52], "O138": [-1.77, 1.21, -1.23], "O225": [0.69, 2.18, 1.53], "O113": [1.53, -0.39, 2.35], "Ga7": [1.77, 2.28, 0.0], "O102": [1.22, 1.99, -1.75], "O62": [-1.26, -1.91, 1.97], "O241": [-0.13, -0.41, -3.0], "Al182": [0.4, -1.74, 2.64], "O112": [-0.53, -3.08, -0.79], "O119": [3.08, 0.96, 0.36], "Ga2": [1.49, 0.51, -2.88], "Al169": [3.08, -0.47, 1.43], "Al146": [1.2, 1.27, 3.02], "O115": [-0.48, 0.84, 3.43], "O266": [-2.72, -1.07, -2.29], "O264": [-2.39, 2.75, 1.28], "O260": [-2.93, 0.03, 2.63], "Zn44": [-2.96, 2.76, -0.65], "In38": [-2.05, 0.62, -3.55], "In3": [-4.27, -0.23, -1.24], "O117": [1.69, 4.17, 0.11], "O130": [2.3, -3.97, -0.86], "In39": [0.73, 3.47, -3.32], "In25": [0.56, 4.45, 1.95], "In31": [0.65, -4.54, -1.78], "O72": [1.58, 1.64, -4.42], "O268": [-5.03, -0.11, 0.59], "O74": [-4.64, 1.86, -1.33], "O206": [0.85, -3.7, -3.77], "O70": [-0.6, 5.08, -2.57], "O110": [-1.41, 1.2, -5.42], "Ga8": [3.43, 4.86, 0.29], "O237": [0.68, -1.14, -5.84], "O103": [5.49, -1.35, -2.45], "Ga1": [3.3, 1.88, -5.11], "In21": [0.17, 0.79, -6.7], "O265": [2.17, 0.51, -7.52], "O203": [0.18, 2.57, -7.85], "O67": [-0.11, -0.48, -8.47]}}, "change of HSE06's formation energy in a cell of twice the area, eV": -0.07, "higher_forms_without_the_electronic_search": {"r²SCAN": [{"eV_higher": 0.63, "net_spin_moment_mu_B": 1, "new_bonds_angstrom": {"Ga7–O117": 1.98, "Ga7–O138": 2.08, "In14–N271": 2.09, "Zn44–O104": 2.03, "Zn59–N271": 1.95, "O138–N271": 1.32}, "broken_bonds_angstrom": {"In3–O138": 5.16, "In14–O138": 2.89, "In29–O104": 2.97, "In31–O117": 3.06, "Zn44–O138": 4.51, "Al165–O222": 2.61}}, {"eV_higher": 1.04, "net_spin_moment_mu_B": 1, "new_bonds_angstrom": {"Ga7–O117": 1.88, "Ga11–O264": 2.17, "In14–O225": 2.38, "In14–N271": 2.22, "Zn44–O104": 2.06, "Zn59–O138": 2.16, "O62–N271": 1.39, "Al182–N271": 1.87}, "broken_bonds_angstrom": {"Ga18–O129": 2.64, "In31–O117": 3.23, "Zn44–O264": 2.57, "O62–Al182": 2.59}}, {"eV_higher": 1.27, "net_spin_moment_mu_B": 1, "new_bonds_angstrom": {"Ga7–O117": 1.9, "Ga11–O264": 2.15, "In14–N271": 2.19, "In31–O218": 2.37, "Zn44–O104": 2.12, "Zn59–N271": 2.06, "O62–N271": 1.43}, "broken_bonds_angstrom": {"In31–O117": 2.86, "Zn44–O264": 2.57}}]}}, {"charge": "+1", "formation_energy_eV": {"HSE06": 2.38, "HISS": 2.1, "r²SCAN": 3.44}, "in_HSE06": {"net_spin_moment_mu_B": 0, "atoms": [{"atom": "N271", "bonds_angstrom": {"O138": 1.473, "Zn59": 1.964, "In14": 2.034, "In3": 2.24}, "bond_angles_degrees": [91.1, 98.9, 103.9, 104.6, 121.3, 129.4], "iao_charge": -0.72}, {"atom": "In3", "bonds_angstrom": {"O268": 2.032, "O266": 2.139, "O103": 2.16, "O74": 2.193, "N271": 2.24}, "iao_charge": 1.14, "iao_charge_in_the_clean_stack": 1.16}, {"atom": "O138", "bonds_angstrom": {"N271": 1.473, "Zn44": 1.976, "In38": 2.23}, "bond_angles_degrees": [109.5, 112.7, 116.4], "iao_charge": -0.66, "iao_charge_in_the_clean_stack": -0.99}, {"atom": "In14", "bonds_angstrom": {"N271": 2.034, "O264": 2.064, "O115": 2.134, "O260": 2.228, "O225": 2.37}, "iao_charge": 1.19, "iao_charge_in_the_clean_stack": 1.23}, {"atom": "In21", "bonds_angstrom": {"O110": 2.072, "O203": 2.138, "O237": 2.171, "O265": 2.184, "O67": 2.216}, "iao_charge": 1.21, "iao_charge_in_the_clean_stack": 1.2}, {"atom": "O72", "bonds_angstrom": {"Ga1": 1.867, "Ga2": 1.926, "In39": 2.312}, "bond_angles_degrees": [93.8, 111.7, 113.9], "iao_charge": -0.79, "iao_charge_in_the_clean_stack": -0.79}, {"atom": "In31", "bonds_angstrom": {"O130": 1.98, "O70": 2.019, "O112": 2.121, "O206": 2.165}, "bond_angles_degrees": [87.8, 95.6, 102.7, 107.8, 112.2, 144.5], "iao_charge": 1.26, "iao_charge_in_the_clean_stack": 1.25}, {"atom": "O117", "bonds_angstrom": {"Ga8": 1.885, "Ga7": 1.905, "In25": 2.135}, "bond_angles_degrees": [101.6, 103.4, 111.8], "iao_charge": -0.79, "iao_charge_in_the_clean_stack": -0.82}], "new_bonds_angstrom": {"In3–N271": 2.24, "Ga7–O83": 2.28, "Ga7–O117": 1.9, "Ga8–O130": 2.22, "In14–O225": 2.37, "In14–N271": 2.03, "In38–O138": 2.23, "Zn59–N271": 1.96, "O138–N271": 1.47}, "broken_bonds_angstrom": {"In3–O138": 2.7, "In14–O138": 2.78, "In21–O72": 2.77, "In31–O117": 3.05, "In40–O130": 2.67}, "largest_move_of_a_host_atom_angstrom": {"within 5 Å": 1.18, "beyond": 0.66}, "localised_orbitals": [{"eV": 0.09, "spin": "both", "filling": 1.0, "share_on_the_near_atoms": 0.86, "largest_shares": {"N271": 0.31, "O138": 0.21, "O266": 0.08, "In14": 0.07}}, {"eV": 0.53, "spin": "both", "filling": 1.0, "share_on_the_near_atoms": 0.93, "largest_shares": {"N271": 0.37, "O138": 0.33}}], "included_correction_for_periodic_images_eV": 0.06, "near_atoms_angstrom": {"N271": [-1.8, 0.17, -0.39], "Zn59": [-0.9, -1.29, -1.35], "In14": [-1.37, 0.98, 1.43], "O138": [-1.72, 1.32, -1.31], "O225": [0.69, 2.15, 1.5], "O113": [1.51, -0.43, 2.35], "O241": [0.02, -0.4, -2.89], "Ga7": [1.9, 2.34, 0.07], "O102": [1.39, 2.05, -1.73], "O62": [-1.28, -1.95, 2.01], "O112": [-0.46, -3.02, -0.72], "O119": [3.06, 0.86, 0.33], "Al182": [0.37, -1.75, 2.67], "Ga2": [1.64, 0.52, -2.82], "Al169": [3.06, -0.54, 1.41], "Al146": [1.16, 1.24, 2.97], "O115": [-0.52, 0.8, 3.37], "O266": [-2.59, -1.05, -2.5], "O264": [-2.37, 2.78, 1.27], "O260": [-2.98, 0.02, 2.63], "In38": [-1.93, 0.72, -3.45], "In3": [-3.91, -0.25, -1.02], "Zn44": [-2.92, 2.75, -0.68], "O117": [1.55, 4.22, 0.09], "In39": [0.77, 3.47, -3.29], "In25": [0.52, 4.44, 1.94], "In31": [0.64, -4.52, -1.74], "O130": [2.32, -4.24, -0.74], "O72": [1.61, 1.62, -4.4], "O74": [-4.6, 1.81, -1.31], "O268": [-5.13, -0.2, 0.6], "O206": [0.89, -3.67, -3.71], "O110": [-1.37, 1.22, -5.37], "O70": [-0.57, 5.09, -2.57], "O103": [-5.32, -1.28, -2.28], "O237": [0.71, -1.14, -5.8], "Ga8": [3.28, 4.97, 0.16], "Ga1": [3.33, 1.87, -5.09], "In21": [0.22, 0.8, -6.64], "O265": [2.2, 0.51, -7.51], "O203": [0.2, 2.58, -7.82], "O67": [-0.08, -0.45, -8.44]}}, "change of HSE06's formation energy in a cell of twice the area, eV": -0.01, "higher_forms_without_the_electronic_search": {"r²SCAN": [{"eV_higher": 0.36, "net_spin_moment_mu_B": 0, "new_bonds_angstrom": {"Ga7–O117": 1.91, "Ga11–O264": 2.17, "In14–N271": 2.18, "Zn44–O104": 2.15, "Zn59–N271": 2.05, "O62–N271": 1.59, "Al182–N271": 1.89}, "broken_bonds_angstrom": {"In31–O117": 2.88, "Zn44–O264": 2.5}}, {"eV_higher": 0.54, "net_spin_moment_mu_B": 0, "new_bonds_angstrom": {"Ga7–O117": 1.92, "In14–N271": 2.02, "In38–O138": 2.3, "Zn59–N271": 1.91, "O138–N271": 1.52}, "broken_bonds_angstrom": {"In14–O138": 2.73, "In31–O117": 3.03}}, {"eV_higher": 1.19, "net_spin_moment_mu_B": 0, "new_bonds_angstrom": {"Ga7–N271": 1.96, "In12–O253": 2.5, "In14–N271": 2.2, "Zn44–O104": 2.26, "Zn59–N271": 2.22, "O113–N271": 1.61, "Al169–O268": 1.83}, "broken_bonds_angstrom": {"In12–O268": 2.53, "O113–Al169": 2.87}}]}}, {"charge": "0", "formation_energy_eV": {"HSE06": 4.43, "HISS": 4.48, "r²SCAN": 4.35}, "in_HSE06": {"net_spin_moment_mu_B": 1, "atoms": [{"atom": "N271", "bonds_angstrom": {"Ga7": 1.925, "Zn59": 1.981, "In14": 2.14}, "bond_angles_degrees": [103.2, 111.1, 134.6], "iao_charge": -0.81}], "new_bonds_angstrom": {"Ga7–N271": 1.92, "In14–N271": 2.14, "Zn59–N271": 1.98}, "largest_move_of_a_host_atom_angstrom": {"within 5 Å": 0.1, "beyond": 0.04}, "hirshfeld_spins": {"N271": 0.79}, "hyperfine_couplings_MHz": [{"atom": "In14", "isotope": "In-115", "isotropic": -293.6, "principal_values": [-301.2, -293.7, -285.8]}, {"atom": "Ga7", "isotope": "Ga-69", "isotropic": -129.6, "principal_values": [-136.1, -130.7, -122.1]}, {"atom": "N271", "isotope": "N-14", "isotropic": 31.4, "principal_values": [-9.3, -8.1, 111.7]}, {"atom": "O138", "isotope": "O-17", "isotropic": -25.5, "principal_values": [-43.7, -16.8, -16.1]}], "localised_orbitals": [{"eV": -0.02, "spin": "down", "filling": 1.0, "share_on_the_near_atoms": 0.58, "largest_shares": {"N271": 0.24, "O138": 0.15, "O242": 0.05, "O74": 0.04}}, {"eV": 3.32, "spin": "down", "filling": 0.0, "share_on_the_near_atoms": 0.64, "largest_shares": {"N271": 0.47}}], "included_correction_for_periodic_images_eV": 0.0, "near_atoms_angstrom": {"N271": [0.0, 0.0, 0.0], "Ga7": [1.32, 1.4, -0.11], "Zn59": [-0.75, -1.31, -1.29], "In14": [-1.54, 0.88, 1.2], "O138": [-2.39, 0.96, -0.74], "O113": [1.53, -0.36, 2.37], "O225": [0.85, 2.36, 1.43], "O102": [1.25, 1.92, -1.9], "O241": [-0.12, -0.44, -3.02], "Al182": [0.35, -1.69, 2.56], "O62": [-1.34, -1.96, 1.98], "O119": [3.02, 0.79, 0.34], "O112": [-0.68, -3.16, -0.81], "Al146": [1.14, 1.35, 2.89], "O115": [-0.54, 0.88, 3.24], "Ga2": [1.53, 0.43, -3.06], "Al169": [3.12, -0.53, 1.52]}}, "change of HSE06's formation energy in a cell of twice the area, eV": 0.0, "higher_forms_without_the_electronic_search": {"r²SCAN": [{"eV_higher": 0.26, "net_spin_moment_mu_B": 1, "new_bonds_angstrom": {"Ga7–O83": 2.16, "Ga7–O117": 1.97, "In14–N271": 2.1, "In38–O138": 2.39, "Zn59–N271": 1.95, "O134–Al171": 2.14, "Al182–N271": 1.97}, "broken_bonds_angstrom": {"In31–O117": 2.67}}]}}, {"charge": "−1", "formation_energy_eV": {"HSE06": 6.49, "HISS": 7.33, "r²SCAN": 5.59}, "in_HSE06": {"net_spin_moment_mu_B": 0, "atoms": [{"atom": "N271", "bonds_angstrom": {"Ga7": 1.924, "Zn59": 1.963, "In14": 2.116, "Al182": 2.194}, "bond_angles_degrees": [95.4, 95.6, 104.0, 115.4, 116.1, 122.4], "iao_charge": -1.1}], "new_bonds_angstrom": {"Ga7–N271": 1.92, "In14–N271": 2.12, "Zn59–N271": 1.96, "O134–Al171": 2.14, "Al182–N271": 2.19}, "largest_move_of_a_host_atom_angstrom": {"within 5 Å": 0.31, "beyond": 0.14}, "localised_orbitals": [{"eV": 0.34, "spin": "both", "filling": 1.0, "share_on_the_near_atoms": 0.88, "largest_shares": {"N271": 0.41, "O112": 0.11, "Zn59": 0.09, "O115": 0.06}}, {"eV": 0.65, "spin": "both", "filling": 1.0, "share_on_the_near_atoms": 0.87, "largest_shares": {"N271": 0.45, "O138": 0.14, "O113": 0.11}}], "included_correction_for_periodic_images_eV": 0.09, "near_atoms_angstrom": {"N271": [0.07, -0.32, 0.45], "Ga7": [1.23, 1.15, 0.01], "Zn59": [-0.7, -1.27, -1.09], "In14": [-1.52, 0.88, 1.16], "O138": [-2.36, 0.95, -0.81], "Al182": [0.3, -1.49, 2.29], "O102": [1.14, 1.81, -1.8], "O225": [0.85, 2.33, 1.45], "O241": [-0.12, -0.51, -2.92], "O113": [1.67, -0.32, 2.6], "O119": [3.02, 0.74, 0.37], "O62": [-1.43, -2.08, 1.98], "O112": [-0.75, -3.18, -0.75], "Ga2": [1.51, 0.39, -3.0], "O115": [-0.54, 0.9, 3.26], "Al146": [1.15, 1.37, 2.95], "Al169": [3.14, -0.52, 1.62]}}, "change of HSE06's formation energy in a cell of twice the area, eV": -0.01, "higher_forms_without_the_electronic_search": {"r²SCAN": [{"eV_higher": 1.14, "net_spin_moment_mu_B": 0, "new_bonds_angstrom": {"Ga7–O83": 2.14, "Ga7–O117": 1.99, "Ga8–O130": 2.29, "In14–N271": 2.03, "In38–O138": 2.26, "Zn59–N271": 1.89, "O62–Al154": 2.27, "O134–Al171": 2.1, "Al182–N271": 1.92}, "broken_bonds_angstrom": {"In31–O117": 2.59}}]}}], "charges_tried_and_not_held": {"r²SCAN": {"+3": "the charge or a change of bonds went elsewhere in the stack"}}, "agreement_of_the_functionals": {"formation_energies_of_one_sign": "6 of 7"}, "run_times": ["r²SCAN relaxation in our DFT code (270 atoms): 64 s on 16 vCPUs (AMD EPYC).", "search of the defect's forms with the learned potential PET-MAD, 2 runs (270 atoms): 254 to 297 s each on 16 vCPUs (Intel Xeon).", "r²SCAN single point with a search for lower states in our DFT code (270 atoms): 129 s on 16 vCPUs (AMD EPYC).", "r²SCAN rough single points on the proposed forms in our DFT code, 3 runs (270 atoms): 54 to 209 s each on 16 vCPUs (AMD EPYC 9755).", "r²SCAN relaxation in our DFT code, 32 runs (270 atoms): 14 to 43 s each on one H100.", "relaxations with a learned potential, and not DFT, 8 runs (270 atoms): 8 to 16 s each on one shared H100.", "r²SCAN single point with a search for lower states in our DFT code, 4 runs (270 atoms): 13 to 16 s each on one H100.", "HSE06 relaxation in our DFT code, 2 runs (270 to 540 atoms): 25 to 32 s each on one H200.", "HSE06 single point with a search for lower states in our DFT code (270 atoms): 598 s on 32 vCPUs (AMD EPYC).", "HSE06 relaxation in our DFT code, 16 runs (270 to 540 atoms): 20 to 103 s each on one H100.", "HSE06 single point with a search for lower states in our DFT code, 12 runs (270 atoms): 38 to 355 s each on one H100.", "HISS single point with a search for lower states in our DFT code, 7 runs (270 atoms): 52 to 99 s each on one H100.", "HISS single point with a search for lower states in our DFT code (270 atoms): 909 s on 32 vCPUs (Intel Xeon).", "TASK single point with a search for lower states in our DFT code, 7 runs (270 atoms): 13 to 28 s each on one H100.", "TASK single point with a search for lower states in our DFT code (270 atoms): 136 s on 16 vCPUs (AMD EPYC)."]}